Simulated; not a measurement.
{"formula": "Ti8MoSb2", "space_group": "Immm", "property": "magnetic ground state among collinear orders", "method": {"name": "r²SCAN", "program": "dft", "known_error": "On metals with no moment on V to Ni or in an f shell in our tests, it told rightly whether a magnet has a net moment or is an antiferromagnet in 4 of 7, gave moments to 7 of 18 that have no magnetic order, and made weak magnets' moments several times too large. Its competing phases and elements may have used any of our builds. Put on one zero, their energies agreed within 0.13 meV per atom in nine of ten, but about one magnetic run in fifty ended in another state."}, "notes": ["The moments are spins alone, and a site's is that within a sphere whose radius is about 0.4 of its atom's shortest bond.", "A label such as Ti2 counts that element's sites, in the structure's order.", "The values with spin–orbit coupling rest on a further run, with no atom moved and the spins started along c. All the others leave it out."], "caution": "Some of these results are doubtful; see the notes after them.", "structure": {"cell": {"a": 4.682, "b": 6.253, "c": 13.443}, "sites": [["Ti", "4g", 0, 0.251, 0], ["Ti", "4i", 0, 0, 0.1707], ["Ti", "8l", 0, 0.2414, 0.3608], ["Mo", "2b", 0, 0.5, 0.5], ["Sb", "4j", 0.5, 0, 0.3166]], "relaxed_in": "r²SCAN", "starting_structure": "a calculated one from the Alexandria database"}, "values": {"magnetic_order": "antiferromagnetic", "kind_of_order_is_decided_in_this_method": true, "net_moment_μB_per_formula_unit": 0.0, "site_moments_μB": {"Ti2": [0.63, -0.63]}, "with_spin_orbit": {"sizes_of_spin_moments_μB": {"Ti": {"from": 0.0, "to": 0.64}}}, "without_it_on_the_same_k_points": {"sizes_of_spin_moments_μB": {"Ti": {"from": 0.0, "to": 0.64}}}, "list_of_orders": [{"order": "the ground state's order (spins opposed in all of the Ti2–Ti2 pairs at 4.43 Å and all at 4.62 Å)", "energy_meV_per_magnetic_atom": -7.9}, {"order": "spins opposed in half of the Ti1–Ti2 pairs at 2.78 Å, half of the Ti2–Ti2 pairs at 4.43 Å and all at 4.62 Å", "energy_meV_per_magnetic_atom": -7.3}, {"order": "spins opposed in none of the Ti2–Ti2 pairs at 4.43 Å and all at 4.62 Å", "energy_meV_per_magnetic_atom": -2.8}, {"order": "no moments", "energy_meV_per_magnetic_atom": 0}]}, "ground_state": {"method": "r²SCAN", "program": "dft", "energy_above_hull_meV_per_atom": 77}, "notes_on_the_results": {"notes": ["By their coarse meshes of k-points, the list's energies can be several meV off.", "Spins are opposed in all of the Ti2–Ti2 pairs at 4.45 Å and in all at 4.59 Å. The spins form alternating (001) layers, 2.1 to 4.6 Å apart. Only some starts reach its moments, and DFT often gives such a metal moments that the real one lacks, so this one's may not be real.", "This is the lowest state found from 13 collinear starts. The list's distances and energies, per magnetic atom, are from rougher runs with fewer k-points, on the structure relaxed from parallel spins. With the two compared states relaxed and with the full k-points, this state lies 9.9 meV per magnetic atom below the state without moments. The atoms that count as magnetic here are 1/4 of the Ti."]}}